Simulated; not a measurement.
{"film": "amorphous InGaZnO₄ (cooled at 270 K/ps)", "defect": "two H in an oxygen vacancy", "series": "Pairs of H in oxygen vacancies in amorphous InGaZnO₄ (cooled at 270 K/ps), from site to site", "method": "Plane-wave PAW DFT in our DFT code, at the one k-point (¼, ¼, ¼) and at the film's own fixed lattice. r²SCAN found the structures, with the middle of a smooth cutoff at 330 eV in the searches and then at 540 eV. HSE06, DD-PBE0 and HISS are single points at those structures, at 510 eV. DD-PBE0 has 1/ε∞ = 0.279 of exact exchange, by the film's calculated ε∞, and HISS is a double range-separated hybrid. An even number of electrons was relaxed without spin, and then tested for a lower magnetic state in r²SCAN, but in the hybrids only at saddles with a narrow gap. \"HSE06, relaxed\" is no single point, but has each structure converged again in HSE06. At each charge DFT relaxed starting structures about the site, and for a full shell that stayed there a learned potential proposed more. The lowest form at the site was taken, which needn't be the lowest in the cell. Where hops were searched, it then settled, step by step, into any lower minimum that it reaches with its electrons kept, either over less than 0.2 eV or, if that minimum is no hop away, by a way no higher than its lowest hop. Values are for the settled form unless they say otherwise. At charge 0 only forms with both H on metals were searched, and others may lie lower. At +2, which was searched less widely, the pair is H₂, or one H on metal with a hydroxyl near it. A formation energy has the Fermi level at the conduction edge, counts O from ½O₂ and H from ½H₂ at rest, and has Kumagai and Oba's correction for a charge's images. A level (q/q′) is the Fermi level at which those charges tie. Levels are counted from the same method's conduction edge in the perfect cell, with its atoms at rest, so a negative one is in the gap and a positive one in the band. That edge is at Γ, from a 2×2×2 mesh. Electrons that spread over more than a quarter of the atoms are the band's, and give no value. Atoms' shares and charges, lengths and harmonic wavenumbers are r²SCAN's. A free energy adds the ideal gas and three modes for each atom that comes or goes, and no other change in the film's vibrations or edges. To see whether the glass itself had relaxed, each full shell's form was undone, with any missing O put back in the best of up to 25 holes. A form one hop away wasn't, and may include such a gain. It's the end of one of the lowest few hops, and others may end lower. In, Ga and Zn count as bonded to O within 2.65, 2.35 and 2.5 Å, and to H within 2.45, 2.2 and 2.25. A bond to O is broken or made if it passes that by 0.15 Å on both sides. Coordinates are in Å from the O, the vacant site, the H or the middle of two H.", "film's_making": "The film is modelled by 8 cubic, periodic and stoichiometric cells of 168 atoms, with no surface and no hydrogen of their own. A learned potential cooled each from a melt, at 270 K/ps from 1,900 to 700 K, at no pressure. r²SCAN relaxed the cells to zero pressure, though a cube keeps a shear stress of about 1 GPa, and aged them: it put a vacancy (neutral, and +2) or a proton at each O, or a hydride beside each metal atom, relaxed, undid that and relaxed again, and kept any form that was over 0.04 eV lower with no O–O or metal–metal bond. A wider search can still find lower ones. A sputtered or ALD film isn't made so, and its structure may differ.", "known_errors": "At 34 sites r²SCAN's search was repeated with twice the effort and another seed. Of their 60 forms, 49 kept their energy within 0.05 eV. Seven came out lower, by up to 0.4 eV (about 30% of r²SCAN's gap), and four higher, by up to 0.75. Forms in five compositions were relaxed again in cells eight times as large, in r²SCAN at the lower cutoff and with no new search. Some bare vacancies then gave their electrons to the band, and fell by 0.4 to 1.5 eV (30% of r²SCAN's gap or more), so the small cell can hold forms that a film wouldn't. They were all three neutral ones whose filled level lay within 0.3 eV of the conduction edge, three of 13 from there to 0.7, and seven of nine at +1 within 0.6, but none of 13 deeper forms. With electrons kept at the defect, 39 levels moved by 0.05 eV (root mean square; 4% of that gap), and 81 formation energies by 0.06, but 20 others, in which more than five atoms move over 0.5 Å, by 0.18 (15%). At the same structures, 16 r²SCAN levels differed in VASP by 0.04 eV, and 40 formation energies by 0.07 (root mean squares; 3 and 5% of the gap). From each method's conduction edge, 29 levels lay on average 0.57 eV higher in r²SCAN than in the RPA with G₀W₀'s edge, and 0.40 higher in HSE06 (19 and 14% of G₀W₀'s gap). DD-PBE0's and HISS's differed from the RPA's by 2 and 5% of it (root mean squares), though their gaps are 17% wider.", "lab_check": "We found no measured thermodynamic level or formation energy of this defect in an amorphous film, so those and their trends with composition are unchecked. HSE06's gap of amorphous InGaZnO₄ is 21% under measured ones, and DD-PBE0's and HISS's are 8 to 9% over.", "cell": {"atoms": "In24 Ga24 Zn24 O96", "side_Å": 13.05, "film's_density_g/cm³": 5.75}, "site": "cell 2, site 133 (InGaZn2), an O that was chosen at random, apart from its cell's others", "that_O_in_the_perfect_film": {"its_metals_(and_how_many_O_each_has)": "Ga at 1.87 Å (4 O), Zn at 2.03 Å (4 O), Zn at 2.05 Å (4 O), In at 2.26 Å (6 O)", "Bader_charge_e": -1.31, "electron's_potential_energy_over_the_mean_at_O_eV": -0.53}, "cell's_gap_eV": {"r²SCAN": 1.41, "HSE06": 2.52, "DD-PBE0": 3.5, "HISS": 3.42, "HSE06, relaxed": 2.54}, "calculated_static_permittivity_in_the_correction": 12.3, "charges": [{"charge": "+2", "starting_structures": "31, of which 1 went to another place or bonding", "hydrogen_is": "one H on metal and a hydroxyl", "hydrogen": [{"nearest_O_Å": 2.505, "its_metals": "Zn at 1.69 Å (3 O), Ga at 1.71 Å (4 O)", "other_H_Å": 4.985, "Bader_charge_e": -0.46}, {"nearest_O_Å": 0.978, "next_O_Å": 1.86, "between_those_O_Å": 2.69, "nearest_O's_metals": "Zn at 2.03 Å (4 O), In at 2.21 Å (6 O), In at 2.62 Å (6 O)", "other_H_Å": 4.985, "Bader_charge_e": 0.6}], "from_the_chosen_site_Å": 1.75, "film's_change": {"furthest_move": "O by 1.46 Å", "move_over_0.5_Å": "6 O, 1 In and 5 Zn", "bonds_broken": "3 In–O and 4 Zn–O", "bonds_made": "2 In–O, 2 Ga–O and 4 Zn–O"}, "atoms_within_3.5_Å_xyz": "In 0.58 1.11 0.51; O -1.17 0.51 -0.60; O 0.92 -1.19 0.69; Ga -1.69 -1.25 0.28; O 1.97 0.62 -1.13; In 0.99 -1.81 -1.33; H -1.40 -0.80 1.90; H 1.40 0.80 -1.90; O -1.16 -2.19 -1.32; O -0.53 1.83 2.25; O 2.26 0.97 2.06; Zn 2.67 -0.92 1.60; O 0.76 -0.76 -3.13; Ga -3.03 1.09 -0.97; Zn 0.44 -2.86 1.74; O 1.67 3.03 0.41", "H's_wavenumbers_cm⁻¹": [3505, 1677, 1024, 787, 721, 660], "formation_energy_eV": {"r²SCAN": 1.99, "HSE06": 2.3, "DD-PBE0": 3.2, "HISS": 3.54, "HSE06, relaxed": 2.38}, "of_which_the_images'_correction_in_r²SCAN_eV": 0.38, "to_add_for_a_free_energy_eV": {"note": "Those two gases can't be in equilibrium together. In H₂, water sets a far lower potential for O, which wasn't calculated."}}, {"charge": "+1", "starting_structures": "2, of which 1 trapped their charge elsewhere in the film and 1 gave electrons to the conduction band", "no_form": "r²SCAN found none here, and the hybrids weren't tried."}, {"charge": "0", "starting_structures": "39", "hydrogen_is": "two H on metals", "hydrogen": [{"nearest_O_Å": 2.433, "its_metals": "In at 1.73 Å (5 O)", "other_H_Å": 2.473, "Bader_charge_e": -0.35}, {"nearest_O_Å": 2.711, "its_metals": "Ga at 1.65 Å (3 O), Zn at 1.83 Å (3 O)", "other_H_Å": 2.473, "Bader_charge_e": -0.43}], "from_the_chosen_site_Å": 0.69, "film's_change": {"furthest_move": "Zn by 1.55 Å", "move_over_0.5_Å": "7 Zn, 11 O and 2 In", "bonds_broken": "6 In–O and 3 Zn–O", "bonds_made": "5 In–O, 1 Ga–O and 7 Zn–O"}, "atoms_within_3.5_Å_xyz": "H 0.59 0.97 -0.48; H -0.59 -0.97 0.48; Zn -0.74 0.25 1.83; Ga -1.17 -1.65 -0.91; O 1.89 -1.36 -0.70; O -0.11 2.08 1.57; In 1.15 1.61 -1.98; O -2.61 -0.58 -1.29; O 0.73 -0.10 3.14; O -0.69 1.16 -3.02; O -0.47 -2.05 -2.62; O -2.68 1.96 -0.75; O -2.60 0.04 2.21; In 1.86 1.74 2.31; Zn 3.41 -0.13 -0.73", "H's_wavenumbers_cm⁻¹": [1789, 1573, 783, 637, 541, 494], "formation_energy_eV": {"r²SCAN": 3.69, "HSE06": 3.55, "DD-PBE0": 3.55, "HISS": 3.82, "HSE06, relaxed": 3.55}, "to_add_for_a_free_energy_eV": {"note": "Those two gases can't be in equilibrium together. In H₂, water sets a far lower potential for O, which wasn't calculated."}}], "level_(+2/0)_from_the_conduction_edge_eV": {"r²SCAN": 0.85, "HSE06": 0.62, "DD-PBE0": 0.18, "HISS": 0.14, "HSE06, relaxed": 0.58}, "stable_charge_at_the_conduction_edge,_before_any_hop": {"r²SCAN": "+2", "HSE06": "+2", "DD-PBE0": "+2", "HISS": "+2", "HSE06, relaxed": "+2"}, "those_methods_agree_on_it": true, "formation_energy_of_this_site's_vacancy_with_no_H,_before_any_settling_elsewhere,_by_charge_eV": {"+2": {"r²SCAN": 2.94, "HSE06": 3.25, "DD-PBE0": 4.15, "HISS": 4.42, "HSE06, relaxed": 3.28}, "0": {"r²SCAN": 3.97, "HSE06": 3.74, "DD-PBE0": 3.8, "HISS": 4.16, "HSE06, relaxed": 3.74}}, "energy_of_filling_it_from_H₂,_for_each_H,_with_electrons_at_the_conduction_edge_eV": {"from charge 0 to 0": {"r²SCAN": -0.14, "HSE06": -0.1, "DD-PBE0": -0.12, "HISS": -0.17, "HSE06, relaxed": -0.1}, "from charge +2 to 0": {"r²SCAN": 0.38, "HSE06": 0.15, "DD-PBE0": -0.3, "HISS": -0.3, "HSE06, relaxed": 0.13}}, "notes": ["At charge 0, the film doesn't go back once the defect is undone, but in r²SCAN stays 0.17 eV over where it began."], "note_on_the_runs": "A run of rough relaxations has up to four, with the time of all and the steps of the longest.", "run_times": ["rough r²SCAN relaxations of a search, in our DFT code, 42 runs (168 to 169 atoms): 31 to 823 s each on 8 vCPUs (AMD EPYC).", "relaxations with a learned potential, and not DFT, 2 runs (169 atoms): 4 to 5 s each on one shared H100.", "r²SCAN relaxation and single point, in our DFT code, 5 runs (168 to 169 atoms): 167 to 262 s each on 8 vCPUs (AMD EPYC).", "single points in HSE06, DD-PBE0, HISS, with the search for lower states, in our DFT code, 3 runs (168 to 169 atoms): 40 to 59 s each on one H200.", "HSE06 relaxation and single point, in our DFT code, 3 runs (168 to 169 atoms): 22 to 40 s each on one H200.", "r²SCAN force constants by finite differences, in our DFT code, 3 runs (168 to 169 atoms): 232 to 813 s each on 8 vCPUs (AMD EPYC).", "the molecule O₂ in each method, in our DFT code (2 atoms): 69 s on one H200.", "the molecule H₂ in each method, in our DFT code (2 atoms): 52 s on one H200.", "single points in r²SCAN, HSE06, DD-PBE0, HISS, with the search for lower states, in our DFT code (168 atoms): 123 s on one H200.", "single points in HSE06, with the search for lower states, in our DFT code (168 atoms): 35 s on one H200."]}